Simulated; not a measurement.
{"formula": "IrPtBi6", "space_group": "C2/m", "property": "electric field gradients and quadrupole couplings", "method": {"name": "r²SCAN+rVV10", "program": "dft", "known_error": "These runs use's own PAW data, which differ from the ground state's."}, "notes": ["Spin–orbit coupling is left out, which can move the gradients at and beside Ir, Pt and Bi. In our tests it moved some heavy elements' by next to nothing, and Bi's in Bi₂Se₃ by over half.", "We haven't compared a gradient at Pt with measurement, so the known error doesn't cover it."], "caution": "Some of these results are doubtful; see the notes after them.", "structure": {"cell": {"a": 13.803, "b": 9.77, "c": 9.771, "beta": 134.95}, "sites": [["Ir", "4e", 0.25, 0.25, 0], ["Pt", "4f", 0.25, 0.25, 0.5], ["Bi", "4i", 0.1569, 0, 0.3143], ["Bi", "4i", 0.169, 0, 0.014], ["Bi", "8j", 0.0023, 0.3435, 0.8395], ["Bi", "8j", 0.1563, 0.163, 0.659]], "relaxed_in": "r²SCAN+rVV10", "starting_structure": "a calculated one from the Alexandria database"}, "values": {"sites": {"Ir": {"Vzz_1e21_V_per_m2": -1.12, "asymmetry": 0.94, "isotope": "191Ir", "quadrupole_coupling_size_MHz": 22.0, "highest_NQR_line_MHz": 12.5}, "Pt": {"Vzz_1e21_V_per_m2": 0.91, "asymmetry": 0.28}, "Bi1": {"Vzz_1e21_V_per_m2": -12.5, "asymmetry": 0.73, "Vzz_axis": "along b", "isotope": "209Bi", "quadrupole_coupling_size_MHz": 128, "highest_NQR_line_MHz": 20.4}, "Bi2": {"Vzz_1e21_V_per_m2": -37.3, "asymmetry": 0.87, "Vzz_axis": "along b", "isotope": "209Bi", "quadrupole_coupling_size_MHz": 380, "highest_NQR_line_MHz": 59.3}, "Bi3": {"Vzz_1e21_V_per_m2": -29.6, "asymmetry": 0.5, "Vzz_axis": "towards a neighbouring Ir", "isotope": "209Bi", "quadrupole_coupling_size_MHz": 302, "highest_NQR_line_MHz": 49.4}, "Bi4": {"Vzz_1e21_V_per_m2": -28.8, "asymmetry": 0.53, "Vzz_axis": "towards a neighbouring Ir", "isotope": "209Bi", "quadrupole_coupling_size_MHz": 294, "highest_NQR_line_MHz": 47.8}}}, "ground_state": {"method": "r²SCAN+rVV10", "program": "dft", "energy_above_hull_meV_per_atom": 37, "magnetic_order": "none"}, "notes_on_the_results": {"notes": ["The gradients are for atoms at rest. Vzz is the tensor's principal value of largest size. A coupling is the size of eQVzz/h, for the isotope's tabulated quadrupole moment Q (Stone, IAEA, INDC(NDS)-0833, 2021, and for Bi arXiv:2503.19488). A site's number counts its element's sites in the structure's order.", "By Löwdin's projections in the DFT code, Bi2's p orbital along the axis of Vzz holds 1.14 electrons, and the two across it 1.01 each on average; Bi3's p orbital along the axis of Vzz holds 1.12 electrons, and the two across it 1.02 each on average; Bi4's p orbital along the axis of Vzz holds 1.12 electrons, and the two across it 1.02 each on average. These counts move charge from anions to cations, so they compare only between sites with like neighbours, and to about 0.03 electron. In our tests an imbalance of under 0.2 electron followed the gradient poorly.", "The gradient at Pt is what is left of large parts that cancel.", "The gradient at Ir is less sure than the known error says.", "At Ir and Pt, a coarser mesh of k-points may change the gradient by up to a quarter, or by 0.04 × 10²¹ V/m² where it is small.", "Where the asymmetry is near 1, Vzz's sign and axis say little."]}, "run_times": {"this_property": ["r²SCAN+rVV10 single point with electric field gradients (16 atoms, 448 k-points): 57 s on 16 vCPUs (Intel Xeon).", "r²SCAN+rVV10 single point with electric field gradients on a coarser k-mesh as a check (16 atoms, 192 k-points): 3.6 min on 4 vCPUs (Intel Xeon).", "r²SCAN+rVV10 single point (16 atoms, 192 k-points): 42 s on 16 vCPUs (Intel Xeon).", "Together these used 41 vCPU-minutes."]}}